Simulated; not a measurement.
{"formula": "SrMg2InGa", "space_group": "I4mm", "property": "relaxed structure and formation energy", "method": {"name": "r²SCAN", "program": "dft", "known_error": "On alloys and other crystals with few anions or none in our tests, it missed measured formation enthalpies by 0.05 eV per atom and volumes by 1.5% on average. Its competing phases and elements may have used one too. Put on one zero, their energies agreed within 0.13 meV per atom in nine of ten, but about one magnetic run in fifty ended in another state."}, "notes": ["A learned potential took the relaxation's first steps, and DFT finished it. No distortion of lower symmetry was looked for, except any that an order of spins or orbitals brings, so the crystal may be unstable against one.", "The hull is built from a list of measured and predicted phases of these elements, in the same method. Most of those were relaxed by a learned potential and then loosely by DFT, which in a few left the potential's cell as it was.", "The states at the Fermi level are averaged over about 0.1 eV.", "Our list of phases has no other structure of this formula, so none was compared."], "values": {"formation_energy_eV_per_atom": -0.382, "energy_above_hull_meV_per_atom": 4, "cohesive_energy_eV_per_atom": 2.47, "band_gap_eV": 0.0, "states_at_fermi_level_per_eV_per_atom": 0.46, "unenhanced_sommerfeld_coefficient_mJ_per_K2_per_mol_of_atoms": 1.08, "density_g_per_cm3": 4.09, "volume_Å3_per_atom": 26.03, "magnetic_order": "none", "dimensions_of_bonding": 3, "is_polar": true, "nearest_neighbours_Å": {"In–Ga": 2.67, "Mg–Ga": 2.79, "Sr–Ga": 3.53}, "neighbours": {"Sr": "4 Ga at 3.53 Å, 4 In at 3.54 Å and 8 Mg (4 at 3.70 and 4 at 3.94 Å)", "Mg": "2 Ga at 2.79 Å, 2 In at 2.96 Å, 4 Mg at 3.27 Å and 4 Sr (2 at 3.70 and 2 at 3.94 Å) [distorted cuboctahedron]", "In": "1 Ga at 2.67 Å, 4 Mg at 2.96 Å and 4 Sr at 3.54 Å", "Ga": "1 In at 2.67 Å, 4 Mg at 2.79 Å and 4 Sr at 3.53 Å"}, "lowest_mixture_of_other_formulas": [{"formula": "SrMg2Ga2", "space_group": "I4/mmm", "share_of_atoms": 0.5, "formation_energy_eV_per_atom": -0.39, "structure_is_from": "OQMD"}, {"formula": "SrMg2In2", "space_group": "I4/mmm", "share_of_atoms": 0.5, "formation_energy_eV_per_atom": -0.382, "structure_is_from": "the Materials Project"}], "energy_above_that_mixture_meV_per_atom": 4}, "structure": {"cell": {"a": 4.629, "c": 12.149}, "sites": [["Sr", "2a", 0, 0, 0], ["Mg", "4b", 0, 0.5, 0.2373], ["In", "2a", 0, 0, 0.389], ["Ga", "2a", 0, 0, 0.6086]], "relaxed_in": "r²SCAN", "before_relaxation": {"source": "a calculated one from the Open Quantum Materials Database", "space_group": "I4mm", "cell": {"a": 4.619, "c": 12.347}, "sites": [["Sr", "2a", 0, 0, 0], ["Mg", "4b", 0, 0.5, 0.2373], ["In", "2a", 0, 0, 0.3892], ["Ga", "2a", 0, 0, 0.6085]]}}, "notes_on_the_results": {"notes": ["The formation energy is relative to fcc Sr (ferromagnetic in r²SCAN, unlike the real metal; the moments lower that metal by about 8 meV per Sr atom), hcp Mg, tetragonal In and α-Ga.", "No moments survive from a start with parallel spins."]}, "run_times": {"relaxation_and_ground_state": ["The learned potential PET-MAD, first guess at the structure, which DFT may not use (5 atoms): 11 s on 4 vCPUs (AMD EPYC).", "r²SCAN single point, 4 runs (5 atoms): from 6 s (243 k-points, light settings) to 15 s (800 k-points) on 4 vCPUs (AMD EPYC), summing to 40 s.", "r²SCAN relaxation (5 atoms, 288 k-points, 5 steps): 15 s on 4 vCPUs (AMD EPYC).", "r²SCAN single point with band energies (5 atoms, 400 k-points, bands at 153 k-points): 18 s on 4 vCPUs (AMD EPYC).", "Together these used 5.6 vCPU-minutes."]}}